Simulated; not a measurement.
{"formula": "Ga4Al3", "space_group": "C2/m", "property": "orbital make-up of the electronic states", "method": {"name": "r²SCAN, with Löwdin's projections of the states", "program": "our DFT code", "known_error": "In our tests on 61 crystals, our DFT code and VASP agreed within 0.05 eV on a centre and 1 point on a share nine times in ten, but another choice of orbitals often changes a share by 10 to 60% of itself, and typically moves a centre by 0.1 eV, or by 0.3 for an early metal's d and 0.7 for a metal's p."}, "notes": ["Our DFT code projects the states on free atoms' orbitals, made orthogonal by Löwdin's method, and our own script averages over energy, so counts and shares are approximate.", "A shell's centre is the mean energy of the middle 80% of its filled states, over all its element's atoms, and its marks are the means around their 10% and 90% points. Its count includes its share of the bonds, so a formally empty shell has one too.", "Energies are from the Fermi level, and states are counted down to −17 eV. A shell may have gaps between its marks, so its centre is a mean and needn't be a level. Weight in a distant band can pull a mark far out, and the centre too.", "Densities of states are of both spins, and are converged to about 5%, except beside narrow peaks and in dips. Those at the Fermi level are averaged over about 0.1 eV, so beside a steep edge they take in its tail.", "The rest of the states lies in shells that aren't named, such as most elements' outer s, or in no orbital, as between the atoms."], "structure": {"cell": {"a": 13.185, "b": 2.956, "c": 7.243, "beta": 119.8}, "sites": [["Ga", "4i", 0.0682, 0, 0.42], ["Ga", "4i", 0.3582, 0, 0.0919], ["Al", "2a", 0, 0, 0], ["Al", "4i", 0.2387, 0, 0.3092]], "relaxed_in": "r²SCAN", "starting_structure": "a calculated one from the Alexandria database"}, "values": {"filled_shells": {"Ga 4s": {"electrons_per_atom": 1.2, "centre_eV": -5.54, "lower_mark_eV": -10.1, "upper_mark_eV": -1.1}, "Ga 4p": {"electrons_per_atom": 1.9, "centre_eV": -4.17, "lower_mark_eV": -9.1, "upper_mark_eV": -0.7}, "Al 3p": {"electrons_per_atom": 1.9, "centre_eV": -4.46, "lower_mark_eV": -9.3, "upper_mark_eV": -0.8}}, "states_at_the_fermi_level_per_eV_per_atom": 0.34, "mean_states_per_eV_per_atom_in_ranges_from_the_fermi_level": {"−1.5 to 0 eV": 0.36, "−0.3 to 0 eV": 0.36, "0 to 0.3 eV": 0.37, "0 to 1.5 eV": 0.38}, "shares_at_the_fermi_level_percent": {"Ga 4p": 42, "Al 3p": 28, "Ga 4s": 16, "the rest": 15}, "states_at_the_fermi_level_per_eV_per_atom_of_its_element": {"Ga 4s": 0.096, "Ga 4p": 0.25, "Al 3p": 0.22}}, "ground_state": {"method": "r²SCAN", "program": "our DFT code", "energy_above_hull_meV_per_atom": 117, "magnetic_order": "none"}, "notes_on_the_results": {"notes": ["Within 1.5 eV of the Fermi level the density of states, per eV and atom and averaged over about 0.1 eV, is highest (0.39) at +1.00 eV. Within 1.5 eV of the Fermi level it is lowest (0.33) at the lower end of that range."]}, "run_times": {"this_property": ["Our DFT code, r²SCAN single point with density of states (7 atoms, 13×13×13 k-mesh, 24×24×24 k-mesh for the density of states): 78 s on 16 vCPUs (AMD EPYC)."]}}